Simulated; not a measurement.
{"material": "Fd-3m LaNi₂(100) on I4/mcm Fe₂B(001)", "family": "joints between two conductors", "design": {"substrate": "Fe2B", "film": "LaNi2", "fit": 1}, "method": "One abrupt interface between two stoichiometric slabs in vacuum, at 0 K, with the film strained to the substrate. Indices are on the axes of each space group's standard setting. Each crystal was relaxed beforehand in r²SCAN+rVV10 in VASP. The learned potential PET-MAD ranked its faces and endings, and with D3 chose the arrangement, and but for magnetic metals and some other magnets set the film's thinning and inner displacements and each slab's far face, which DFT holds as they are. r²SCAN+rVV10 in our DFT code (PAW, 480 eV, dipole correction) relaxed up to 6 Å on each side of the interface, and the same atoms of each slab alone, for up to three pairs of endings. The values are those of the pair with the highest work of separation less the cost of its two cuts, which is the potential's less what the bare slabs gain in DFT.", "check_against_measurements": {"summary": "The works were compared with published values for 30 pairs. The 6 pairs of solid elements, whose values rest on estimated surface energies, were 0.27 J/m² off (root mean square), but the 24 of a metal on a carbide, nitride or boride, mostly measured as liquid drops and then raised by 28% (the median by which the solid metals' calculated surface energies exceed their liquids' measured surface tensions), were 1.3 J/m² too high on average, and their differences hardly beat predicting none (1.15 against 1.26 J/m²). The work functions of 41 faces, nearly all of elements, were 0.31 eV off, and 0.11 eV too low on average. Works between other compounds, and the distance, are unchecked. About a fifth of the library was added after this comparison: most of its magnets, ordered alloys and semimetals, every crystal of over 24 atoms, and those with Pr, Nd or a noble gas.", "properties": {"work of separation": {"bar": "missed, with an error in a change of 1.18 J/m², against a bar of 0.45 and 1.44 for predicting no change", "least_change_taken_as_resolved": "1.45 J/m²"}, "contact potential": {"bar": "missed, with an error in a change of 0.41 eV, against a bar of 0.30 and 0.82 for predicting no change", "least_change_taken_as_resolved": "0.45 eV"}}}, "warnings": ["Nothing tests how far the two crystals would react in time, or whether this interface could be grown. Other faces, endings or oxygen contents can give very different values."], "substrate": {"formula": "Fe2B", "space_group": "I4/mcm", "lattice_lengths_A": [5.081, 5.081, 4.226], "face": "(001)", "cells_in_the_ending": 1, "outer_planes_before_relaxing": "B₂, Fe₄ at 1.1 Å, B₂ at 2.1 Å", "on_the_relaxed_bare_face": "each element's outermost atom lies at a depth of 0.0 Å for B and 0.7 Å for Fe", "bare_work_function_eV": 5.46}, "film": {"formula": "LaNi2", "space_group": "Fd-3m", "lattice_lengths_A": [7.277, 7.277, 7.277], "face": "(100)", "cells_in_the_ending": 1, "outer_planes_before_relaxing": "Ni₂, La at 0.9 Å, Ni₂ at 1.8 Å, La at 2.7 Å", "on_the_relaxed_bare_face": "each element's outermost atom lies at a depth of 0.0 Å for La and 0.0 Å for Ni", "note": "The lattice lengths are the unstrained crystal's, and the bare levels the strained film's.", "bare_work_function_eV": 3.45}, "fit": "1 cell of LaNi₂(100) on 1 of Fe₂B(001), with [01-1] along [010], in 25.8 Å² and 57 atoms; the film is strained by −1.2% and −1.2% in the plane and +1.9% along its normal", "values": {"work_of_separation_J_per_m2": 3.84, "shortest_distance_across_A": 2.0, "contact_potential_eV": -2.01}, "standard_errors": {"work_of_separation_J_per_m2": 0.2, "contact_potential_eV": 0.6, "shortest_distance_across_A": 0.06}, "definitions": {"work_of_separation_J_per_m2": "The energy to part the interface into two relaxed slabs, with the film still strained.", "shortest_distance_across_A": "The shortest distance between an atom of the substrate and one of the film.", "contact_potential_eV": "The film's work function less the substrate's, on the bare faces that join.", "standard_errors": "Rough allowances for tied endings, a field in a slab, charge in r²SCAN's bands or a semimetal's gap on the k-mesh. They aren't statistical, and leave out the method's own error."}, "search": ["the learned potential PET-MAD, with D3's dispersion, relaxed 72 placings of 9 pairs of endings, and has a work of separation of 4.75 J/m² for this one", "Fe₂B ends, before relaxing and in one cell of its face, in B₂, Fe₄ at 1.1 Å, B₂ at 2.1 Å", "LaNi₂ ends, before relaxing and in one cell of its face, in Ni₂, La at 0.9 Å, Ni₂ at 1.8 Å, La at 2.7 Å", "the potential has no spin, and was given Cr in place of Fe", "in the search, ferromagnetic Fe₂B kept its bulk's structure throughout"], "other_endings": ["in the same DFT with LaNi₂ ending in La, Ni₂ at 0.9 Å, La at 1.8 Å, Ni₂ at 2.7 Å, which ranks 0.31 J/m² behind: contact potential −3.22 eV and work of separation 3.45 J/m², with a bare work function of 2.25 eV for LaNi₂ and Ni–B nearest across (its joined cell's furthest atom, of Ni, moved 2.31 Å; less sure, for a rearranged joined cell, a rearranged bare slab and the start of a reaction or of mixing)", "in the same DFT with Fe₂B ending in B, Fe₄ at 1.1 Å, B₂ at 2.1 Å (the cut goes through a plane of B₂, and leaves it partly filled, with B), which ranks 0.53 J/m² behind: contact potential −1.83 eV and work of separation 3.70 J/m², with a bare work function of 5.28 eV for Fe₂B and Ni–B nearest across (its joined cell's furthest atom, of La, moved 0.36 Å)", "another pair of endings ties with the first, in this ranking or in the potential's alone, so its values could have come first"], "bonding": "shortest distance across 2.00 Å (Ni–B, the film's atom first); contacts within 1.17 times their covalent radii and 0.7 Å of both atoms' shortest: Ni–B 15.5 per nm² at 2.00–2.30 Å, Ni–Fe 15.5 per nm² at 2.38–2.74 Å, La–B 3.9 per nm² at 2.70 Å, La–Fe 7.7 per nm² at 3.05–3.18 Å", "structure": {"cell_A": [[5.081, 0.0, 0.0], [0.0, 5.081, 0.0], [0.0, 0.0, 38.4]], "symbols": "Fe Fe Fe Fe B B Fe Fe Fe Fe B B Fe Fe Fe Fe B B Fe Fe Fe Fe B B Fe Fe Fe Fe B B Fe Fe Fe Fe B B La Ni Ni La Ni Ni La Ni Ni La Ni Ni La Ni Ni La Ni Ni La Ni Ni", "substrate_atoms": 36, "positions_from_the_learned_potential_A": [[1.69, 0.85, 6.83], [3.39, 4.23, 6.83], [4.23, 1.69, 6.83], [0.85, 3.39, 6.83], [0.0, 0.0, 7.88], [2.54, 2.54, 7.88], [4.23, 3.39, 8.94], [0.85, 1.69, 8.94], [1.69, 4.23, 8.94], [3.39, 0.85, 8.94], [2.54, 2.54, 10.0], [0.0, 0.0, 10.0], [1.69, 0.85, 11.05], [3.39, 4.23, 11.05], [4.23, 1.69, 11.05], [0.85, 3.39, 11.05], [0.0, 5.08, 12.11], [2.54, 2.54, 12.11], [4.23, 3.39, 13.17], [0.85, 1.69, 13.17], [1.69, 4.23, 13.17], [3.39, 0.85, 13.17], [2.54, 2.54, 14.22], [0.0, 5.08, 14.22], [1.69, 0.85, 15.28], [3.39, 4.23, 15.28], [4.23, 1.69, 15.28], [0.85, 3.39, 15.28], [0.0, 5.08, 16.34], [2.54, 2.54, 16.34], [4.23, 3.39, 17.39], [0.85, 1.69, 17.39], [1.69, 4.23, 17.39], [3.39, 0.85, 17.39], [2.54, 2.54, 18.45], [0.0, 5.08, 18.45], [2.89, 0.99, 31.57], [1.65, 3.53, 30.47], [4.12, 3.53, 30.46], [0.35, 0.99, 29.67], [2.89, 4.84, 28.76], [2.89, 2.22, 28.76], [0.35, 3.54, 27.8], [4.16, 0.99, 26.91], [1.61, 0.99, 26.9], [2.89, 3.53, 25.98], [0.35, 2.26, 25.06], [0.35, 4.8, 25.06], [2.89, 0.99, 24.12], [1.61, 3.51, 23.24], [4.17, 3.51, 23.23], [0.35, 0.89, 22.26], [2.9, 4.81, 21.43], [2.86, 2.29, 21.44], [0.45, 3.38, 20.32], [4.07, 1.27, 19.59], [1.7, 0.86, 19.47]], "relaxed_positions_A": [[1.69, 0.85, 6.83], [3.39, 4.23, 6.83], [4.23, 1.69, 6.83], [0.85, 3.39, 6.83], [0.0, 0.0, 7.88], [2.54, 2.54, 7.88], [4.23, 3.39, 8.94], [0.85, 1.69, 8.94], [1.69, 4.23, 8.94], [3.39, 0.85, 8.94], [2.54, 2.54, 10.0], [0.0, 0.0, 10.0], [1.69, 0.85, 11.05], [3.39, 4.23, 11.05], [4.23, 1.69, 11.05], [0.85, 3.39, 11.05], [0.0, 5.08, 12.11], [2.54, 2.54, 12.11], [4.23, 3.39, 13.17], [0.85, 1.69, 13.17], [1.69, 4.23, 13.17], [3.39, 0.85, 13.17], [2.54, 2.54, 14.22], [0.0, 5.08, 14.21], [1.7, 0.84, 15.28], [3.41, 4.22, 15.29], [4.25, 1.7, 15.28], [0.86, 3.4, 15.3], [0.03, 5.09, 16.36], [2.55, 2.53, 16.33], [4.17, 3.45, 17.47], [0.83, 1.78, 17.36], [1.7, 4.17, 17.46], [3.35, 0.8, 17.31], [2.57, 2.42, 18.35], [0.06, 5.2, 18.24], [2.87, 1.0, 31.55], [1.63, 3.54, 30.44], [4.11, 3.54, 30.43], [0.33, 1.0, 29.64], [2.87, 4.85, 28.74], [2.87, 2.23, 28.74], [0.34, 3.54, 27.77], [4.14, 1.0, 26.88], [1.6, 1.0, 26.87], [2.88, 3.54, 25.96], [0.34, 2.27, 25.03], [0.34, 4.81, 25.03], [2.88, 1.0, 24.09], [1.6, 3.52, 23.21], [4.15, 3.51, 23.2], [0.34, 0.91, 22.23], [2.88, 4.81, 21.41], [2.85, 2.29, 21.42], [0.37, 3.41, 20.24], [4.04, 1.14, 19.57], [1.67, 0.88, 19.48]], "largest_force_eV_per_A": 0.038}, "run_times": ["structure search with the learned potential PET-MAD and D3 (57 atoms): 153 s on 16 vCPUs (Intel Xeon).", "r²SCAN+rVV10 relaxation of a slab in our DFT code, 6 runs (21 to 57 atoms): 72 to 795 s each on 16 vCPUs (AMD EPYC, Intel Xeon).", "r²SCAN+rVV10 single point of a slab in our DFT code, 6 runs (21 to 57 atoms): 36 to 419 s each on 16 vCPUs (AMD EPYC, Intel Xeon).", "r²SCAN+rVV10 relaxation of a slab in our DFT code (21 atoms): 216 s on 16 vCPUs (Intel Xeon).", "r²SCAN+rVV10 single point of a slab in our DFT code (21 atoms): 94 s on 16 vCPUs (Intel Xeon)."]}